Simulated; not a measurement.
{"material": "YNi on Ge(110)", "family": "metallic compounds on silicon and germanium", "design": {"semiconductor": "Ge", "face": "(110)", "contact": "YNi"}, "name": "YNi on Ge(110)", "semiconductor": "Ge", "semiconductor_face": "(110)", "contact": "YNi", "contact_structure": "relaxed from COD 2106095", "contact_space_group": "Pnma", "spin": "none, so any magnetic order is left out", "terminating_element": null, "segregated_element": null, "method": "Periodic cells of alternating semiconductor and contact, each with two interfaces and its own orientation of the contact, which takes the strain. The learned potential PET-MAD chose each cell's endings and arrangement. Our DFT code then relaxed all but the semiconductor's middle in r²SCAN (PAW, 480 eV). A barrier joins r²SCAN's Fermi level to the bulk's HSE06 band edges through the electrostatic potential in that middle, with spin–orbit coupling in the valence edge. It and the interface energy are means of the cell's two interfaces. The interface energy is against the bulk semiconductor and the strained contact, whose strain energy is the learned potential's, at the chemical potentials given, which are in the middle of any range that is left free, and against the pure element for any added atoms. That with no reservoir has each cell at the potentials that favour it least, of those that the two crystals allow. A relaxation has settled once its forces are under 0.12 eV/Å and the next step promises under 0.03 eV, or once they are under 0.35 eV/Å and two steps have gained under 0.03 eV.", "check_against_measurements": {"summary": "This method failed its comparison with measurements on such contacts. Against published barriers of 12 compound contacts on Si and Ge, half of them sputtered nitrides and most with one reading, it was 0.30 eV off (root mean square). The difference between two contacts was 0.36 eV off, which is worse than the 0.26 eV of predicting none, and had the right sign in only 7 of 18 pairs that differ by 0.2 eV or more. Three of the nitrides, including the worst miss, had an amorphous layer at the interface, which the calculation lacks, but it fails without them too. SiGe and interface energies are unchecked. So these values are this method's, and aren't known to be a real contact's.", "properties": {}}, "known_limit": "In the comparison with measurements, six of the seven contacts on Ge whose electron barriers were calculated under 0.35 eV measure 0.49 to 0.60 eV. So a low calculated electron barrier on Ge, or a high one for holes, is probably not a real contact's.", "notes": ["every interface is clean and at 0 K; the search lets the outer 3 to 4 Å of each crystal mix, which for a reactive metal can take up most or all of the contact, as that may be only 11 Å thick", "the search is short and can miss the lowest arrangement, and the barriers have no image lowering or band bending", "the k-mesh is shifted to leave out the zone's centre, so states at a band's very edge aren't sampled; a negative barrier means that the Fermi level lies in the band, and its size is rough", "VASP supplied the band edges' small steps from the k-mesh to the true extrema, and the spin–orbit shift"], "caution": "Some of these results are doubtful; see the notes after them.", "electron_barrier_eV": 0.54, "hole_barrier_eV": 0.12, "hse06_band_gap_eV": 0.65, "interface_energy_J_per_m2": -1.4, "interface_energy_with_no_reservoir_J_per_m2": -0.85, "values_are": "means over the cells", "cells_without_a_result": 0, "barrier_standard_error_eV": 0.14, "barrier_standard_error_is": "from the 0.14 eV by which such a contact's cells usually scatter", "chemical_potentials_against_the_elements_eV": {"Ge": 0.0, "Y": -0.39, "Ni": -0.39}, "cells": [{"contact_face": "(100)", "contact_strains_percent": [3.4, -1.4], "area_angstrom2": 45.6, "formula": "Ge56Ni16Y24", "electron_barrier_eV": 0.54, "hole_barrier_eV": 0.12, "interface_energy_J_per_m2": -1.4, "k_mesh": [4, 4, 1], "largest_force_eV_per_angstrom": 0.063, "relaxation_settled": true, "thickest_mixed_layer_angstrom": 1.9, "contact_atoms": 40, "contact_atoms_over_3.6_angstrom_from_the_semiconductors": 28, "structure_from_the_learned_potential": {"lattice_angstrom": [[4.013, 5.676, 0.0], [-4.013, 5.676, 0.0], [0.002, -5.678, 46.946]], "species": ["Ni", "Ni", "Ni", "Ni", "Y", "Y", "Y", "Y", "Ge", "Ge", "Ge", "Ge", "Y", "Y", "Ge", "Ge", "Ge", "Ge", "Ge", "Ge", "Ge", "Ge", "Ge", "Ge", "Ge", "Ge", "Ge", "Ge", "Ge", "Ge", "Ge", "Ge", "Ge", "Ge", "Ge", "Ge", "Ge", "Ge", "Ge", "Ge", "Ge", "Ge", "Ge", "Ge", "Ge", "Ge", "Ge", "Ge", "Ge", "Ge", "Ge", "Ge", "Ge", "Ge", "Ge", "Ge", "Ge", "Ge", "Ge", "Ge", "Ge", "Ge", "Y", "Y", "Ge", "Ge", "Ge", "Ge", "Y", "Y", "Y", "Y", "Ni", "Ni", "Ni", "Ni", "Y", "Y", "Y", "Y", "Ni", "Ni", "Ni", "Ni", "Y", "Y", "Y", "Y", "Ni", "Ni", "Ni", "Ni", "Y", "Y", "Y", "Y"], "cartesian_positions_angstrom": [[0.001, 6.932, -17.388], [0.001, 1.256, -17.388], [-2.007, 5.564, -16.88], [2.007, 5.564, -16.88], [2.01, 8.303, -15.893], [-2.003, 8.303, -15.892], [0.003, 5.526, -14.842], [0.003, 11.202, -14.842], [0.001, 2.79, -13.592], [0.001, 8.465, -13.592], [-2.005, 6.878, -13.026], [2.009, 6.878, -13.026], [-2.006, 4.072, -11.748], [2.008, 4.071, -11.748], [-2.005, 7.125, -10.253], [2.009, 7.125, -10.252], [0.001, 11.279, -10.148], [0.001, 5.603, -10.148], [-2.004, 8.488, -8.068], [2.01, 8.488, -8.069], [0.003, 9.949, -8.046], [0.004, 4.274, -8.046], [-2.007, 7.095, -6.02], [2.007, 7.095, -6.02], [-4.013, 5.676, -6.02], [0.0, 5.676, -6.02], [0.0, 9.932, -4.013], [0.0, 4.257, -4.013], [-2.007, 8.514, -4.013], [-2.007, 2.838, -4.013], [-2.007, 7.095, -2.007], [2.007, 7.095, -2.007], [-4.013, 5.676, -2.007], [0.0, 5.676, -2.007], [0.0, 9.932, 0.0], [0.0, 4.257, 0.0], [-2.007, 8.514, 0.0], [-2.007, 2.838, 0.0], [-2.007, 7.095, 2.007], [2.007, 7.095, 2.007], [-4.013, 5.676, 2.007], [0.0, 5.676, 2.007], [0.0, 9.932, 4.013], [0.0, 4.257, 4.013], [-2.007, 8.514, 4.013], [-2.007, 2.838, 4.013], [-2.007, 7.095, 6.02], [2.007, 7.095, 6.02], [-4.013, 5.676, 6.02], [0.0, 5.676, 6.02], [2.004, 2.838, 8.027], [2.004, 8.513, 8.027], [-0.002, 9.942, 8.05], [-0.003, 4.266, 8.05], [-2.01, 7.118, 10.058], [2.003, 7.119, 10.059], [-0.005, 11.337, 10.095], [-0.003, 5.661, 10.095], [-2.013, 8.438, 12.16], [2.0, 8.439, 12.161], [-0.007, 9.955, 12.264], [-0.007, 4.28, 12.264], [-0.005, 6.903, 13.77], [-0.005, 1.228, 13.77], [-0.004, 9.714, 15.038], [-0.004, 4.038, 15.038], [2.003, 5.621, 15.608], [-2.011, 5.621, 15.608], [2.004, 8.361, 16.86], [-2.01, 8.361, 16.86], [-0.003, 5.461, 17.91], [-0.003, 11.137, 17.91], [-0.003, 8.4, 18.896], [-0.003, 2.725, 18.897], [2.005, 4.1, 19.406], [-2.009, 4.101, 19.407], [-2.01, 7.054, 20.446], [2.003, 7.055, 20.446], [-0.003, 9.904, 21.429], [-0.003, 4.228, 21.43], [-0.0, 6.976, 22.462], [-0.0, 1.3, 22.462], [2.006, 5.585, 22.947], [-2.007, 5.585, 22.947], [-2.007, 8.332, 23.995], [2.006, 8.332, 23.995], [-0.0, 11.17, 24.964], [-0.0, 5.495, 24.964], [0.001, 8.423, 26.015], [0.001, 2.748, 26.015], [2.008, 4.139, 26.5], [-2.006, 4.139, 26.5], [-2.007, 7.068, 27.531], [2.006, 7.068, 27.531], [0.001, 9.895, 28.515], [0.001, 4.219, 28.515]]}, "structure_relaxed_in_r2scan": {"lattice_angstrom": [[4.013, 5.676, 0.0], [-4.013, 5.676, 0.0], [-0.001, -5.679, 46.916]], "species": ["Ni", "Ni", "Ni", "Ni", "Y", "Y", "Y", "Y", "Ge", "Ge", "Ge", "Ge", "Y", "Y", "Ge", "Ge", "Ge", "Ge", "Ge", "Ge", "Ge", "Ge", "Ge", "Ge", "Ge", "Ge", "Ge", "Ge", "Ge", "Ge", "Ge", "Ge", "Ge", "Ge", "Ge", "Ge", "Ge", "Ge", "Ge", "Ge", "Ge", "Ge", "Ge", "Ge", "Ge", "Ge", "Ge", "Ge", "Ge", "Ge", "Ge", "Ge", "Ge", "Ge", "Ge", "Ge", "Ge", "Ge", "Ge", "Ge", "Ge", "Ge", "Y", "Y", "Ge", "Ge", "Ge", "Ge", "Y", "Y", "Y", "Y", "Ni", "Ni", "Ni", "Ni", "Y", "Y", "Y", "Y", "Ni", "Ni", "Ni", "Ni", "Y", "Y", "Y", "Y", "Ni", "Ni", "Ni", "Ni", "Y", "Y", "Y", "Y"], "cartesian_positions_angstrom": [[0.002, 6.924, -17.392], [0.002, 1.249, -17.392], [-2.005, 5.589, -16.885], [2.008, 5.589, -16.885], [2.009, 8.334, -15.87], [-2.005, 8.334, -15.87], [0.002, 5.549, -14.802], [0.002, 11.225, -14.802], [0.002, 2.833, -13.585], [0.002, 8.508, -13.585], [-2.004, 6.919, -13.069], [2.009, 6.919, -13.069], [-2.005, 4.123, -11.693], [2.009, 4.123, -11.693], [-2.005, 7.132, -10.239], [2.009, 7.132, -10.239], [0.002, 11.296, -10.117], [0.002, 5.62, -10.116], [-2.005, 8.495, -8.053], [2.008, 8.495, -8.053], [0.001, 9.951, -8.041], [0.001, 4.275, -8.041], [-2.007, 7.095, -6.02], [2.007, 7.095, -6.02], [-4.013, 5.676, -6.02], [0.0, 5.676, -6.02], [0.0, 9.932, -4.013], [0.0, 4.257, -4.013], [-2.007, 8.514, -4.013], [-2.007, 2.838, -4.013], [-2.007, 7.095, -2.007], [2.007, 7.095, -2.007], [-4.013, 5.676, -2.007], [0.0, 5.676, -2.007], [0.0, 9.932, 0.0], [0.0, 4.257, 0.0], [-2.007, 8.514, 0.0], [-2.007, 2.838, 0.0], [-2.007, 7.095, 2.007], [2.007, 7.095, 2.007], [-4.013, 5.676, 2.007], [0.0, 5.676, 2.007], [0.0, 9.932, 4.013], [0.0, 4.257, 4.013], [-2.007, 8.514, 4.013], [-2.007, 2.838, 4.013], [-2.007, 7.095, 6.02], [2.007, 7.095, 6.02], [-4.013, 5.676, 6.02], [0.0, 5.676, 6.02], [2.006, 2.823, 8.023], [2.006, 8.499, 8.023], [-0.001, 9.922, 8.035], [-0.001, 4.246, 8.035], [-2.009, 7.107, 10.052], [2.005, 7.107, 10.052], [-0.002, 11.325, 10.067], [-0.002, 5.649, 10.067], [-2.009, 8.451, 12.129], [2.004, 8.45, 12.129], [-0.002, 9.963, 12.254], [-0.003, 4.287, 12.254], [-0.003, 6.957, 13.714], [-0.003, 1.282, 13.714], [-0.003, 9.753, 15.088], [-0.003, 4.078, 15.088], [2.004, 5.665, 15.606], [-2.01, 5.665, 15.606], [2.004, 8.383, 16.825], [-2.01, 8.383, 16.825], [-0.003, 5.491, 17.894], [-0.003, 11.166, 17.894], [-0.002, 8.425, 18.91], [-0.002, 2.75, 18.91], [2.004, 4.083, 19.417], [-2.009, 4.083, 19.417], [-2.009, 7.073, 20.428], [2.004, 7.073, 20.428], [-0.002, 9.9, 21.425], [-0.002, 4.224, 21.425], [-0.001, 6.93, 22.461], [-0.001, 1.254, 22.461], [2.006, 5.614, 22.948], [-2.008, 5.614, 22.948], [-2.007, 8.329, 23.973], [2.006, 8.329, 23.973], [-0.0, 11.167, 24.974], [-0.0, 5.491, 24.974], [0.0, 8.452, 25.999], [0.0, 2.776, 25.999], [2.007, 4.094, 26.486], [-2.006, 4.094, 26.486], [-2.006, 7.063, 27.52], [2.007, 7.063, 27.52], [0.001, 9.912, 28.516], [0.001, 4.236, 28.516]]}}], "notes_on_the_results": {"notes": ["in its cell the two crystals have mixed, so the interface isn't abrupt: the barrier there is that of the mixed layer found, and not of the contact's own crystal and face, and the interface energy includes the heat of that reaction, as far as this thin cell and short search let it go", "the search could add or remove atoms at the chemical potentials given, as if from a reservoir, and the interface energy includes what that gained; had the two crystals been their only source, with pure elements left over, the same cells would give −0.85 J/m², or less if those elements reacted in turn"]}, "run_times": ["structure search with the learned potential PET-MAD, 3 runs (88 to 144 atoms): 325 to 474 s each on 16 vCPUs (AMD EPYC).", "r²SCAN relaxation in our DFT code (96 atoms): 144 s on 16 vCPUs (Intel Xeon).", "r²SCAN single point in our DFT code (96 atoms): 469 s on 16 vCPUs (AMD EPYC)."]}